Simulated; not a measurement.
{"material": "Ta₅B₆ on O-terminated diamond(001)", "family": "contacts to diamond", "design": {"semiconductor": "diamond", "face": "(001)", "contact": "Ta5B6", "termination": "O"}, "name": "Ta₅B₆ on O-terminated diamond(001)", "semiconductor": "diamond", "semiconductor_face": "(001)", "contact": "Ta5B6", "contact_structure": "relaxed from COD 1511648", "contact_space_group": "Cmmm", "spin": "none, so any magnetic order is left out", "terminating_element": "O", "segregated_element": null, "method": "Periodic cells of alternating semiconductor and contact, each with two interfaces and its own orientation of the contact, which takes the strain. The learned potential PET-MAD chose each cell's endings and arrangement. Our DFT code then relaxed all but the semiconductor's middle in r²SCAN (PAW, 480 eV). A barrier joins r²SCAN's Fermi level to the bulk's HSE06 band edges through the electrostatic potential in that middle, with spin–orbit coupling in the valence edge. It and the interface energy are means of the cell's two interfaces. The interface energy is against the bulk semiconductor and the strained contact, whose strain energy is the learned potential's, at the chemical potentials given, which are in the middle of any range that is left free, and against the pure element for any added atoms. That with no reservoir has each cell at the potentials that favour it least, of those that the two crystals allow. A relaxation has settled once its forces are under 0.12 eV/Å and the next step promises under 0.03 eV, or once they are under 0.35 eV/Å and two steps have gained under 0.03 eV.", "check_against_measurements": {"summary": "This method failed its comparison with measurements on such contacts. Against published hole barriers of 38 contacts on bare or terminated diamond, it was 0.62 eV off (root mean square), and 0.31 eV too high on average. The difference between two contacts or terminations was 0.66 eV off, which ties with the 0.67 eV of predicting none. Compounds and interface energies are unchecked. That comparison came before terminated faces were made to keep their order, and a rerun of most of those cases was no better. The calculated gap is 5.30 eV, against a measured 5.47 (as quoted by Baumann and Nemanich, Journal of Applied Physics 83, 2072, 1998). So these values are this method's, and aren't known to be a real contact's.", "properties": {}}, "notes": ["with one cell, the barrier is that of the arrangement found, and another search could give a different one", "the interface energy includes the added atoms' binding, against their own gas or crystal, so it can be negative", "every interface is clean and at 0 K; the search lets the outer 3 to 4 Å of each crystal mix, which for a reactive metal can take up most or all of the contact, as that may be only 11 Å thick", "the search is short and can miss the lowest arrangement, and the barriers have no image lowering or band bending", "the k-mesh is shifted to leave out the zone's centre, so states at a band's very edge aren't sampled; a negative barrier means that the Fermi level lies in the band, and its size is rough", "VASP supplied the band edges' small steps from the k-mesh to the true extrema, and the spin–orbit shift", "each face has one terminating atom for each of its outer atoms, and the search favoured arrangements that keep that layer on it under the contact"], "electron_barrier_eV": 4.01, "hole_barrier_eV": 1.29, "hse06_band_gap_eV": 5.3, "interface_energy_J_per_m2": -2.8, "interface_energy_with_no_reservoir_J_per_m2": -2.8, "values_are": "means over the cells", "cells_without_a_result": 0, "barrier_standard_error_eV": 0.52, "barrier_standard_error_is": "from the 0.52 eV by which such a contact's cells usually scatter", "chemical_potentials_against_the_elements_eV": {"C": 0.0, "Ta": -0.93, "B": -0.78}, "cells": [{"contact_face": "(010)", "contact_strains_percent": [1.3, -3.1], "area_angstrom2": 50.7, "formula": "C152B60O16Ta50", "electron_barrier_eV": 4.01, "hole_barrier_eV": 1.29, "interface_energy_J_per_m2": -2.8, "k_mesh": [4, 4, 1], "largest_force_eV_per_angstrom": 0.236, "relaxation_settled": true, "thickest_mixed_layer_angstrom": 0.0, "contact_atoms": 110, "contact_atoms_over_3.6_angstrom_from_the_semiconductors": 100, "structure_from_the_learned_potential": {"lattice_angstrom": [[5.035, 5.035, 0.0], [-5.035, 5.035, 0.0], [-2.743, 2.018, 42.763]], "species": ["Ta", "Ta", "Ta", "Ta", "Ta", "B", "B", "B", "B", "B", "B", "B", "B", "B", "B", "Ta", "Ta", "Ta", "Ta", "Ta", "O", "O", "O", "O", "O", "O", "O", "O", "C", "C", "C", "C", "C", "C", "C", "C", "C", "C", "C", "C", "C", "C", "C", "C", "C", "C", "C", "C", "C", "C", "C", "C", "C", "C", "C", "C", "C", "C", "C", "C", "C", "C", "C", "C", "C", "C", "C", "C", "C", "C", "C", "C", "C", "C", "C", "C", "C", "C", "C", "C", "C", "C", "C", "C", "C", "C", "C", "C", "C", "C", "C", "C", "C", "C", "C", "C", "C", "C", "C", "C", "C", "C", "C", "C", "C", "C", "C", "C", "C", "C", "C", "C", "C", "C", "C", "C", "C", "C", "C", "C", "C", "C", "C", "C", "C", "C", "C", "C", "C", "C", "C", "C", "C", "C", "C", "C", "C", "C", "C", "C", "C", "C", "C", "C", "C", "C", "C", "C", "C", "C", "C", "C", "C", "C", "C", "C", "C", "C", "C", "C", "C", "C", "C", "C", "C", "C", "C", "C", "C", "C", "C", "C", "C", "C", "C", "C", "C", "C", "C", "C", "O", "O", "O", "O", "O", "O", "O", "O", "Ta", "Ta", "Ta", "Ta", "Ta", "B", "B", "B", "B", "B", "B", "B", "B", "B", "B", "Ta", "Ta", "Ta", "Ta", "Ta", "B", "B", "B", "B", "B", "B", "B", "B", "B", "B", "Ta", "Ta", "Ta", "Ta", "Ta", "Ta", "Ta", "Ta", "Ta", "Ta", "B", "B", "B", "B", "B", "B", "B", "B", "B", "B", "Ta", "Ta", "Ta", "Ta", "Ta", "Ta", "Ta", "Ta", "Ta", "Ta", "B", "B", "B", "B", "B", "B", "B", "B", "B", "B", "Ta", "Ta", "Ta", "Ta", "Ta", "B", "B", "B", "B", "B", "B", "B", "B", "B", "B", "Ta", "Ta", "Ta", "Ta", "Ta"], "cartesian_positions_angstrom": [[-3.163, 5.14, -12.56], [0.867, 7.175, -12.553], [3.886, 6.159, -12.549], [2.889, 3.144, -12.546], [-0.138, 4.146, -12.546], [0.871, 2.131, -11.824], [-0.121, 9.18, -11.794], [-1.136, 6.155, -11.793], [-2.184, 3.146, -11.782], [1.873, 5.15, -11.772], [2.376, 6.656, -10.878], [0.354, 0.64, -10.87], [-1.623, 4.646, -10.865], [-0.637, 7.664, -10.854], [1.358, 3.638, -10.847], [-2.672, 6.609, -9.983], [-0.672, 2.638, -9.944], [3.429, 4.602, -9.886], [0.425, 5.723, -9.837], [1.314, 8.696, -9.731], [-2.209, 2.701, -8.495], [-2.759, 5.147, -8.482], [2.174, 5.24, -8.471], [-2.258, 7.771, -8.457], [-0.152, 9.843, -8.36], [0.348, 7.386, -8.291], [0.231, 2.416, -8.244], [-0.282, 4.927, -8.205], [-2.037, 2.568, -7.119], [-2.028, 7.598, -7.12], [-2.991, 5.069, -7.122], [2.02, 5.073, -7.105], [-4.697, 4.99, -7.062], [-0.31, 7.513, -7.055], [-0.351, 2.499, -7.019], [0.343, 5.004, -6.996], [-2.533, 6.316, -6.31], [2.494, 6.314, -6.287], [2.54, 3.795, -6.29], [-2.507, 3.794, -6.284], [-0.03, 1.24, -6.225], [0.023, 8.788, -6.222], [-0.01, 6.278, -6.2], [0.013, 3.762, -6.187], [1.253, 1.306, -5.357], [3.784, 3.829, -5.35], [1.272, 8.753, -5.343], [3.755, 6.237, -5.348], [-1.277, 6.247, -5.347], [1.278, 3.717, -5.338], [1.253, 6.352, -5.336], [-1.258, 3.833, -5.334], [-3.766, 5.032, -4.471], [-1.273, 7.558, -4.468], [-1.275, 2.516, -4.468], [1.273, 5.035, -4.464], [3.77, 5.034, -4.438], [1.268, 7.55, -4.43], [1.267, 2.511, -4.438], [-1.265, 5.039, -4.432], [0.0, 0.0, -3.561], [0.0, 2.518, -3.561], [-2.518, 2.518, -3.561], [-2.518, 5.036, -3.561], [2.518, 2.518, -3.561], [2.518, 5.036, -3.561], [0.0, 5.036, -3.561], [0.0, 7.553, -3.561], [0.0, 1.259, -2.67], [0.0, 3.777, -2.67], [-2.518, 3.777, -2.67], [-2.518, 6.294, -2.67], [2.518, 3.777, -2.67], [2.518, 6.294, -2.67], [0.0, 6.294, -2.67], [0.0, 8.812, -2.67], [-3.777, 3.777, -1.78], [1.259, 1.259, -1.78], [-1.259, 1.259, -1.78], [-1.259, 3.777, -1.78], [-1.259, 6.294, -1.78], [3.777, 3.777, -1.78], [1.259, 3.777, -1.78], [1.259, 6.294, -1.78], [-3.777, 5.036, -0.89], [1.259, 2.518, -0.89], [-1.259, 2.518, -0.89], [-1.259, 5.036, -0.89], [-1.259, 7.553, -0.89], [3.777, 5.036, -0.89], [1.259, 5.036, -0.89], [1.259, 7.553, -0.89], [-2.518, 2.518, 0.0], [-2.518, 5.036, 0.0], [0.0, 0.0, 0.0], [0.0, 2.518, 0.0], [0.0, 5.036, 0.0], [0.0, 7.553, 0.0], [2.518, 2.518, 0.0], [2.518, 5.036, 0.0], [-2.518, 3.777, 0.89], [-2.518, 6.294, 0.89], [0.0, 1.259, 0.89], [0.0, 3.777, 0.89], [0.0, 6.294, 0.89], [0.0, 8.812, 0.89], [2.518, 3.777, 0.89], [2.518, 6.294, 0.89], [-1.259, 1.259, 1.78], [-1.259, 3.777, 1.78], [-3.777, 3.777, 1.78], [1.259, 1.259, 1.78], [1.259, 3.777, 1.78], [1.259, 6.294, 1.78], [-1.259, 6.294, 1.78], [3.777, 3.777, 1.78], [-1.259, 2.518, 2.67], [-1.259, 5.036, 2.67], [-3.777, 5.036, 2.67], [1.259, 2.518, 2.67], [1.259, 5.036, 2.67], [1.259, 7.553, 2.67], [-1.259, 7.553, 2.67], [3.777, 5.036, 2.67], [0.0, 0.0, 3.561], [0.0, 2.518, 3.561], [-2.518, 2.518, 3.561], [-2.518, 5.036, 3.561], [2.518, 2.518, 3.561], [2.518, 5.036, 3.561], [0.0, 5.036, 3.561], [0.0, 7.553, 3.561], [-2.522, 3.777, 4.446], [0.005, 8.813, 4.447], [2.525, 3.772, 4.452], [0.002, 3.778, 4.44], [-0.004, 1.258, 4.451], [-2.524, 6.296, 4.454], [2.513, 6.294, 4.452], [-0.005, 6.296, 4.456], [1.259, 3.775, 5.33], [1.259, 8.806, 5.342], [-1.248, 8.809, 5.341], [-1.265, 6.286, 5.347], [-1.257, 3.774, 5.326], [1.254, 6.304, 5.348], [-1.266, 1.25, 5.342], [1.252, 1.261, 5.346], [-1.267, 7.556, 6.215], [-3.781, 5.025, 6.213], [-1.262, 2.523, 6.208], [1.264, 5.029, 6.206], [3.772, 5.018, 6.246], [1.25, 7.566, 6.252], [-1.267, 5.014, 6.242], [1.26, 2.534, 6.235], [-0.055, 2.51, 7.106], [-2.466, 7.571, 7.114], [-2.576, 5.031, 7.11], [-4.991, 5.013, 7.113], [2.465, 5.044, 7.116], [-2.471, 2.535, 7.117], [0.056, 5.01, 7.11], [-0.062, 7.543, 7.124], [-2.506, 6.304, 7.958], [0.019, 1.241, 7.964], [0.025, 6.261, 7.988], [2.544, 6.315, 7.992], [-0.026, 3.752, 8.052], [2.488, 3.801, 8.063], [-2.537, 3.788, 8.062], [-0.018, 8.794, 8.076], [1.289, 1.596, 8.766], [-1.234, 5.938, 8.79], [3.824, 5.988, 8.826], [1.305, 6.633, 8.828], [1.211, 3.274, 8.873], [-1.305, 4.252, 8.886], [1.224, 8.335, 8.896], [3.732, 4.265, 8.891], [-3.67, 6.009, 9.977], [-1.157, 6.514, 10.027], [-1.097, 1.622, 10.064], [1.487, 6.141, 10.127], [3.56, 4.015, 10.23], [1.05, 3.439, 10.24], [1.149, 8.566, 10.262], [-1.433, 4.063, 10.261], [-2.409, 2.558, 11.462], [0.598, 1.699, 11.607], [1.674, 4.689, 11.674], [-1.375, 5.594, 11.72], [-0.31, 8.674, 11.76], [-2.381, 7.659, 12.614], [3.667, 5.653, 12.623], [0.631, 6.653, 12.636], [-3.385, 4.665, 12.636], [-0.359, 3.632, 12.656], [-0.9, 2.13, 13.479], [-2.9, 6.169, 13.479], [3.142, 4.146, 13.493], [0.146, 5.142, 13.497], [1.193, 8.16, 13.507], [-0.863, 7.175, 14.403], [-4.9, 5.143, 14.404], [1.136, 3.127, 14.409], [2.155, 6.16, 14.414], [-1.874, 4.141, 14.422], [3.152, 4.143, 15.304], [-0.872, 2.125, 15.307], [1.149, 8.172, 15.313], [0.141, 5.152, 15.309], [-2.886, 6.16, 15.305], [3.661, 5.655, 16.286], [-0.366, 3.638, 16.288], [-3.39, 4.65, 16.287], [0.641, 6.662, 16.29], [-2.383, 7.668, 16.285], [-0.368, 8.677, 17.014], [0.64, 1.626, 17.017], [-2.38, 2.634, 17.015], [1.647, 4.647, 17.013], [-1.374, 5.654, 17.014], [3.662, 5.656, 18.833], [-0.366, 3.642, 18.833], [-3.387, 4.649, 18.833], [0.641, 6.663, 18.833], [-2.38, 7.67, 18.833], [-0.366, 8.677, 19.578], [0.641, 1.627, 19.578], [-2.38, 2.634, 19.578], [1.648, 4.648, 19.579], [-1.373, 5.656, 19.578], [-4.898, 5.152, 20.623], [1.145, 3.138, 20.623], [-1.876, 4.145, 20.623], [2.152, 6.159, 20.623], [-0.869, 7.166, 20.623], [3.159, 4.146, 21.367], [-0.869, 2.132, 21.367], [1.145, 8.175, 21.367], [0.138, 5.153, 21.367], [-2.883, 6.16, 21.367], [-4.897, 5.154, 23.181], [1.146, 3.14, 23.181], [-1.876, 4.147, 23.182], [2.153, 6.162, 23.182], [-0.868, 7.168, 23.182], [3.159, 4.147, 23.915], [-0.869, 2.133, 23.915], [1.145, 8.176, 23.915], [0.138, 5.154, 23.915], [-2.883, 6.161, 23.915], [3.663, 5.656, 24.889], [-0.365, 3.642, 24.889], [-3.387, 4.649, 24.89], [0.642, 6.663, 24.89], [-2.379, 7.67, 24.89], [0.643, 1.629, 25.783], [1.65, 4.65, 25.782], [-1.372, 5.657, 25.783], [-2.379, 2.637, 25.783], [-0.365, 8.678, 25.783], [3.662, 5.658, 26.672], [-0.365, 3.644, 26.673], [-3.387, 4.65, 26.673], [0.641, 6.665, 26.673], [-2.38, 7.671, 26.673], [-0.869, 2.135, 27.649], [0.138, 5.154, 27.65], [-2.884, 6.161, 27.651], [1.145, 8.176, 27.65], [3.158, 4.147, 27.65], [-4.898, 5.154, 28.376], [1.145, 3.141, 28.381], [-1.875, 4.148, 28.382], [2.152, 6.161, 28.375], [-0.87, 7.171, 28.38]]}, "structure_relaxed_in_r2scan": {"lattice_angstrom": [[5.035, 5.035, 0.0], [-5.035, 5.035, 0.0], [-2.747, 2.022, 42.809]], "species": ["Ta", "Ta", "Ta", "Ta", "Ta", "B", "B", "B", "B", "B", "B", "B", "B", "B", "B", "Ta", "Ta", "Ta", "Ta", "Ta", "O", "O", "O", "O", "O", "O", "O", "O", "C", "C", "C", "C", "C", "C", "C", "C", "C", "C", "C", "C", "C", "C", "C", "C", "C", "C", "C", "C", "C", "C", "C", "C", "C", "C", "C", "C", "C", "C", "C", "C", "C", "C", "C", "C", "C", "C", "C", "C", "C", "C", "C", "C", "C", "C", "C", "C", "C", "C", "C", "C", "C", "C", "C", "C", "C", "C", "C", "C", "C", "C", "C", "C", "C", "C", "C", "C", "C", "C", "C", "C", "C", "C", "C", "C", "C", "C", "C", "C", "C", "C", "C", "C", "C", "C", "C", "C", "C", "C", "C", "C", "C", "C", "C", "C", "C", "C", "C", "C", "C", "C", "C", "C", "C", "C", "C", "C", "C", "C", "C", "C", "C", "C", "C", "C", "C", "C", "C", "C", "C", "C", "C", "C", "C", "C", "C", "C", "C", "C", "C", "C", "C", "C", "C", "C", "C", "C", "C", "C", "C", "C", "C", "C", "C", "C", "C", "C", "C", "C", "C", "C", "O", "O", "O", "O", "O", "O", "O", "O", "Ta", "Ta", "Ta", "Ta", "Ta", "B", "B", "B", "B", "B", "B", "B", "B", "B", "B", "Ta", "Ta", "Ta", "Ta", "Ta", "B", "B", "B", "B", "B", "B", "B", "B", "B", "B", "Ta", "Ta", "Ta", "Ta", "Ta", "Ta", "Ta", "Ta", "Ta", "Ta", "B", "B", "B", "B", "B", "B", "B", "B", "B", "B", "Ta", "Ta", "Ta", "Ta", "Ta", "Ta", "Ta", "Ta", "Ta", "Ta", "B", "B", "B", "B", "B", "B", "B", "B", "B", "B", "Ta", "Ta", "Ta", "Ta", "Ta", "B", "B", "B", "B", "B", "B", "B", "B", "B", "B", "Ta", "Ta", "Ta", "Ta", "Ta"], "cartesian_positions_angstrom": [[-3.162, 5.134, -12.57], [0.861, 7.16, -12.562], [3.884, 6.148, -12.564], [2.887, 3.136, -12.547], [-0.139, 4.136, -12.54], [0.866, 2.12, -11.785], [-0.129, 9.174, -11.792], [-1.14, 6.146, -11.796], [-2.178, 3.13, -11.799], [1.874, 5.138, -11.748], [2.375, 6.652, -10.862], [0.352, 0.614, -10.855], [-1.64, 4.639, -10.854], [-0.628, 7.653, -10.846], [1.361, 3.623, -10.83], [-2.666, 6.584, -9.962], [-0.704, 2.649, -9.929], [3.43, 4.562, -9.866], [0.419, 5.73, -9.836], [1.352, 8.692, -9.795], [-2.21, 2.687, -8.481], [-2.791, 5.138, -8.482], [2.169, 5.231, -8.464], [-2.257, 7.776, -8.462], [-0.197, 9.872, -8.335], [0.34, 7.405, -8.309], [0.239, 2.418, -8.245], [-0.293, 4.934, -8.21], [-2.027, 2.561, -7.11], [-2.021, 7.593, -7.125], [-3.015, 5.064, -7.121], [2.015, 5.061, -7.103], [-4.721, 4.994, -7.052], [-0.298, 7.509, -7.064], [-0.35, 2.499, -7.015], [0.336, 5.005, -7.0], [-2.534, 6.305, -6.316], [2.499, 6.304, -6.292], [2.54, 3.786, -6.289], [-2.502, 3.796, -6.289], [-0.032, 1.242, -6.218], [0.021, 8.784, -6.221], [-0.009, 6.277, -6.199], [0.01, 3.761, -6.186], [1.251, 1.311, -5.356], [3.785, 3.828, -5.344], [1.276, 8.76, -5.344], [3.753, 6.237, -5.342], [-1.278, 6.244, -5.349], [1.275, 3.717, -5.336], [1.26, 6.353, -5.339], [-1.258, 3.835, -5.329], [-3.764, 5.037, -4.472], [-1.272, 7.552, -4.47], [-1.273, 2.516, -4.463], [1.273, 5.037, -4.464], [3.771, 5.035, -4.435], [1.266, 7.554, -4.434], [1.266, 2.513, -4.436], [-1.267, 5.042, -4.432], [0.0, 0.0, -3.561], [0.0, 2.518, -3.561], [-2.518, 2.518, -3.561], [-2.518, 5.036, -3.561], [2.518, 2.518, -3.561], [2.518, 5.036, -3.561], [0.0, 5.036, -3.561], [0.0, 7.553, -3.561], [0.0, 1.259, -2.67], [0.0, 3.777, -2.67], [-2.518, 3.777, -2.67], [-2.518, 6.294, -2.67], [2.518, 3.777, -2.67], [2.518, 6.294, -2.67], [0.0, 6.294, -2.67], [0.0, 8.812, -2.67], [-3.777, 3.777, -1.78], [1.259, 1.259, -1.78], [-1.259, 1.259, -1.78], [-1.259, 3.777, -1.78], [-1.259, 6.294, -1.78], [3.777, 3.777, -1.78], [1.259, 3.777, -1.78], [1.259, 6.294, -1.78], [-3.777, 5.036, -0.89], [1.259, 2.518, -0.89], [-1.259, 2.518, -0.89], [-1.259, 5.036, -0.89], [-1.259, 7.553, -0.89], [3.777, 5.036, -0.89], [1.259, 5.036, -0.89], [1.259, 7.553, -0.89], [-2.518, 2.518, 0.0], [-2.518, 5.036, 0.0], [0.0, 0.0, 0.0], [0.0, 2.518, 0.0], [0.0, 5.036, 0.0], [0.0, 7.553, 0.0], [2.518, 2.518, 0.0], [2.518, 5.036, 0.0], [-2.518, 3.777, 0.89], [-2.518, 6.294, 0.89], [0.0, 1.259, 0.89], [0.0, 3.777, 0.89], [0.0, 6.294, 0.89], [0.0, 8.812, 0.89], [2.518, 3.777, 0.89], [2.518, 6.294, 0.89], [-1.259, 1.259, 1.78], [-1.259, 3.777, 1.78], [-3.777, 3.777, 1.78], [1.259, 1.259, 1.78], [1.259, 3.777, 1.78], [1.259, 6.294, 1.78], [-1.259, 6.294, 1.78], [3.777, 3.777, 1.78], [-1.259, 2.518, 2.67], [-1.259, 5.036, 2.67], [-3.777, 5.036, 2.67], [1.259, 2.518, 2.67], [1.259, 5.036, 2.67], [1.259, 7.553, 2.67], [-1.259, 7.553, 2.67], [3.777, 5.036, 2.67], [0.0, 0.0, 3.561], [0.0, 2.518, 3.561], [-2.518, 2.518, 3.561], [-2.518, 5.036, 3.561], [2.518, 2.518, 3.561], [2.518, 5.036, 3.561], [0.0, 5.036, 3.561], [0.0, 7.553, 3.561], [-2.519, 3.776, 4.45], [-0.001, 8.812, 4.449], [2.518, 3.776, 4.449], [0.002, 3.778, 4.448], [-0.003, 1.26, 4.455], [-2.524, 6.293, 4.454], [2.51, 6.293, 4.454], [-0.005, 6.295, 4.455], [1.261, 3.776, 5.338], [1.256, 8.807, 5.339], [-1.257, 8.819, 5.34], [-1.264, 6.289, 5.346], [-1.256, 3.78, 5.334], [1.252, 6.298, 5.349], [-1.266, 1.255, 5.344], [1.254, 1.266, 5.348], [-1.255, 7.561, 6.214], [-3.778, 5.026, 6.212], [-1.265, 2.526, 6.211], [1.259, 5.03, 6.218], [3.775, 5.027, 6.252], [1.256, 7.564, 6.254], [-1.262, 5.021, 6.245], [1.255, 2.535, 6.246], [-0.064, 2.52, 7.117], [-2.46, 7.574, 7.113], [-2.576, 5.037, 7.116], [-4.984, 5.018, 7.125], [2.464, 5.041, 7.129], [-2.467, 2.536, 7.126], [0.055, 5.014, 7.123], [-0.054, 7.547, 7.135], [-2.496, 6.31, 7.969], [0.019, 1.25, 7.979], [0.018, 6.264, 8.003], [2.541, 6.317, 8.003], [-0.016, 3.759, 8.068], [2.509, 3.798, 8.072], [-2.542, 3.79, 8.071], [-0.019, 8.799, 8.089], [1.293, 1.607, 8.776], [-1.237, 5.93, 8.799], [3.82, 5.995, 8.84], [1.301, 6.619, 8.84], [1.227, 3.29, 8.882], [-1.308, 4.257, 8.895], [1.218, 8.324, 8.9], [3.736, 4.272, 8.908], [-3.668, 6.03, 9.994], [-1.159, 6.507, 10.036], [-1.104, 1.588, 10.091], [1.471, 6.131, 10.136], [3.555, 4.026, 10.241], [1.056, 3.439, 10.246], [1.146, 8.55, 10.261], [-1.439, 4.072, 10.268], [-2.408, 2.591, 11.557], [0.557, 1.693, 11.614], [1.658, 4.698, 11.671], [-1.36, 5.571, 11.724], [-0.304, 8.671, 11.746], [-2.375, 7.659, 12.62], [3.672, 5.658, 12.637], [0.629, 6.649, 12.654], [-3.408, 4.664, 12.642], [-0.363, 3.636, 12.662], [-0.885, 2.123, 13.521], [-2.903, 6.162, 13.472], [3.149, 4.148, 13.497], [0.137, 5.146, 13.544], [1.169, 8.166, 13.538], [-0.868, 7.162, 14.445], [-4.906, 5.148, 14.463], [1.14, 3.136, 14.434], [2.152, 6.16, 14.452], [-1.886, 4.136, 14.452], [3.151, 4.146, 15.325], [-0.88, 2.128, 15.334], [1.149, 8.166, 15.339], [0.137, 5.149, 15.34], [-2.888, 6.154, 15.325], [3.654, 5.655, 16.331], [-0.372, 3.636, 16.327], [-3.388, 4.646, 16.326], [0.642, 6.658, 16.331], [-2.386, 7.665, 16.32], [-0.374, 8.674, 17.041], [0.64, 1.621, 17.046], [-2.383, 2.633, 17.05], [1.644, 4.639, 17.045], [-1.376, 5.657, 17.046], [3.661, 5.651, 18.869], [-0.372, 3.639, 18.868], [-3.393, 4.646, 18.869], [0.638, 6.658, 18.869], [-2.384, 7.666, 18.868], [-0.369, 8.672, 19.604], [0.638, 1.626, 19.604], [-2.385, 2.63, 19.606], [1.645, 4.645, 19.604], [-1.378, 5.651, 19.604], [-4.901, 5.147, 20.662], [1.14, 3.135, 20.663], [-1.882, 4.142, 20.661], [2.148, 6.157, 20.662], [-0.873, 7.165, 20.662], [3.156, 4.141, 21.398], [-0.874, 2.127, 21.396], [1.141, 8.17, 21.4], [0.133, 5.149, 21.398], [-2.888, 6.158, 21.396], [-4.902, 5.148, 23.221], [1.142, 3.136, 23.222], [-1.88, 4.144, 23.221], [2.147, 6.157, 23.224], [-0.873, 7.162, 23.224], [3.156, 4.143, 23.943], [-0.874, 2.128, 23.943], [1.141, 8.171, 23.944], [0.134, 5.148, 23.942], [-2.888, 6.156, 23.944], [3.659, 5.652, 24.925], [-0.37, 3.64, 24.925], [-3.392, 4.645, 24.926], [0.637, 6.659, 24.926], [-2.383, 7.667, 24.926], [0.638, 1.627, 25.821], [1.644, 4.644, 25.82], [-1.376, 5.653, 25.823], [-2.386, 2.631, 25.822], [-0.368, 8.676, 25.821], [3.659, 5.651, 26.718], [-0.37, 3.64, 26.717], [-3.391, 4.642, 26.72], [0.636, 6.662, 26.721], [-2.385, 7.665, 26.718], [-0.873, 2.13, 27.699], [0.135, 5.149, 27.704], [-2.889, 6.154, 27.704], [1.14, 8.171, 27.701], [3.154, 4.14, 27.7], [-4.904, 5.147, 28.42], [1.14, 3.136, 28.42], [-1.878, 4.14, 28.424], [2.15, 6.156, 28.418], [-0.874, 7.164, 28.422]]}}], "run_times": ["structure search with the learned potential PET-MAD (278 atoms): 2,037 s on 16 vCPUs (AMD EPYC).", "r²SCAN relaxation in our DFT code (278 atoms): 918 s on 16 vCPUs (AMD EPYC).", "r²SCAN single point in our DFT code (278 atoms): 1,082 s on 16 vCPUs (AMD EPYC)."]}